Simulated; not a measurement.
{"formula": "Zn2GaTaN4", "space_group": "Pmn2_1", "property": "effective masses", "method": {"name": "r²SCAN without spin–orbit coupling or phonons, as the bare bands' conductivity masses, averaged over each edge's carriers at 300 K", "program": "The DFT code and BoltzTraP2 26.3.1", "known_error": "In our tests against HSE06 with spin–orbit coupling, r²SCAN's mean masses were 8% off for the electrons of 12 semiconductors and 13% off for the holes of nine, which were mostly too light."}, "notes": ["A carrier's mass is the harmonic mean over directions.", "The distance to the next band is the least at one k-point, among the states within 0.1 eV of the edge.", "Coordinates of k are in the reciprocal axes of the conventional cell.", "The remaining notes are on the crystal's structure and ground state.", "The gap in r²SCAN is typically 20 to 30% too narrow, by our tests."], "caution": "Some of these results are doubtful; see the notes after them.", "structure": {"cell": {"a": 6.546, "b": 5.661, "c": 5.277}, "sites": [["Zn", "4b", 0.2498, 0.1685, 0], ["Ga", "2a", 0, 0.6732, -0.0002], ["Ta", "2a", 0, 0.3335, 0.5006], ["N", "2a", 0, 0.3498, 0.134], ["N", "2a", 0, 0.6536, 0.6306], ["N", "4b", 0.2503, 0.1735, 0.6117]], "relaxed_in": "r²SCAN", "starting_structure": "a calculated one from the Alexandria database"}, "values": {"electron_mass_mₑ": 0.61, "electron_masses_by_direction_mₑ": {"along a": 0.51, "along c": 0.64, "along b": 0.71}, "electron_density_of_states_mass_mₑ": 0.6, "effective_density_of_conduction_states_at_300_K_per_cm3": 1.2e+19, "conduction_bottom_at": "Γ", "distance_to_the_next_conduction_band_eV": 0.65, "hole_mass_mₑ": 1.6, "hole_masses_by_direction_mₑ": {"along a": 0.85, "along c": 2.4, "along b": 3.0}, "hole_density_of_states_mass_mₑ": 2.9, "effective_density_of_valence_states_at_300_K_per_cm3": 1.3e+20, "valence_top_at": "near k = (0, 0.4, 0)", "distance_to_the_next_valence_band_eV": 0.0}, "ground_state": {"method": "r²SCAN", "program": "dft", "energy_above_hull_meV_per_atom": 2, "magnetic_order": "none"}, "notes_on_the_results": {"notes": ["HSE06 puts the valence top at zone-boundary point k = (0, 0.5, 0), so the holes' masses may differ from these."]}, "run_times": {"this_property": ["r²SCAN single point with band energies, 3 runs (16 atoms, 48 k-points): from 12 s (bands at 1 k-point) to 23 s (bands at 63 k-points) on 4 vCPUs (AMD EPYC), summing to 57 s.", "r²SCAN single point with band energies, 4 runs (16 atoms, 48 k-points): from 17 s (bands at 320 k-points) to 22 s (bands at 278 k-points) on 16 vCPUs (AMD EPYC), summing to 78 s.", "BoltzTraP2, band interpolation and Boltzmann transport (16 atoms, 5 bands, 603 irreducible k-points): 19 s on 4 vCPUs (AMD EPYC).", "Together these used 26 vCPU-minutes."]}}